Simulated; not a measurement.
{"formula": "SrYAuTe2S", "space_group": "Cmcm", "property": "orbital make-up of the electronic states", "method": {"name": "r²SCAN+rVV10, with Löwdin's projections of the states", "program": "our DFT code", "known_error": "In our tests on 61 crystals, our DFT code and VASP agreed within 0.05 eV on a centre and 1 point on a share nine times in ten, but another choice of orbitals often changes a share by 10 to 60% of itself, and typically moves a centre by 0.1 eV, or by 0.3 for an early metal's d and 0.7 for a metal's p."}, "notes": ["Our DFT code projects the states on free atoms' orbitals, made orthogonal by Löwdin's method, and our own script averages over energy, so counts and shares are approximate.", "A shell's centre is the mean energy of the middle 80% of its filled states, over all its element's atoms, and its marks are the means around their 10% and 90% points. Its count includes its share of the bonds, so a formally empty shell has one too.", "Energies are from the valence-band top, and states are counted down to −12 eV, or −17 for Y 4d, Te 5s, Te 5p and S 3p. A shell may have gaps between its marks, so its centre is a mean and needn't be a level. Weight in a distant band can pull a mark far out, and the centre too.", "The shares of the highest filled and the lowest empty state are means over any states that are degenerate with them. Those within 0.3 eV can differ, since a flatter band nearby can outweigh that state.", "The rest of the states lies in shells that aren't named, such as most elements' outer s, or in no orbital, as between the atoms. Most metals' empty p shells aren't projected on, so their neighbours' counts and shares take in part of that weight.", "The empty d shell of Sr is projected on for the shares, and not for the counts.", "The d shells of Sr and Y are wide enough to take in part of the neighbours' states, so their weight in the filled states can be too high.", "These states are calculated without spin–orbit coupling, which would split Au 5d and Te 5p.", "The remaining notes are on the crystal's structure and ground state.", "Without spin–orbit coupling, a narrow gap in r²SCAN+rVV10 of a compound of Sb, Te, Hg or Tl can be too wide as well as too narrow."], "structure": {"cell": {"a": 4.285, "b": 14.453, "c": 10.531}, "sites": [["Sr", "4c", 0, 0.273, 0.25], ["Y", "4a", 0, 0, 0], ["Au", "4c", 0, 0.5203, 0.25], ["Te", "8f", 0, 0.3512, 0.5578], ["S", "4c", 0, 0.9234, 0.25]], "relaxed_in": "r²SCAN+rVV10", "starting_structure": "a calculated one from the Open Quantum Materials Database"}, "values": {"filled_shells": {"Y 4d": {"electrons_per_atom": 1.9, "centre_eV": null, "lower_mark_eV": null, "upper_mark_eV": -1.2}, "Au 5d": {"electrons_per_atom": 9.7, "centre_eV": -4.31, "lower_mark_eV": -5.5, "upper_mark_eV": -1.8}, "Te 5s": {"electrons_per_atom": 1.8, "centre_eV": -11.13, "lower_mark_eV": -11.5, "upper_mark_eV": -8.6}, "Te 5p": {"electrons_per_atom": 4.8, "centre_eV": -2.52, "lower_mark_eV": -4.8, "upper_mark_eV": -0.9}, "S 3p": {"electrons_per_atom": 4.9, "centre_eV": -3.69, "lower_mark_eV": -5.8, "upper_mark_eV": -1.3}}, "shares_within_0.3_eV_of_the_valence_band_top_percent": {"Te 5p": 59, "S 3p": 19, "Au 5d": 15, "Y 4d": 2, "Sr 4d": 1, "the rest": 3}, "shares_within_0.3_eV_of_the_conduction_band_bottom_percent": {"Y 4d": 57, "Sr 4d": 13, "Te 5p": 7, "S 3p": 4, "Au 5d": 3, "Te 5s": 1, "the rest": 15}, "shares_of_the_highest_filled_state_percent": {"Te 5p": 59, "S 3p": 24, "Au 5d": 16, "the rest": 1}, "shares_of_the_lowest_empty_state_percent": {"Y 4d": 61, "Sr 4d": 19, "Au 5d": 6, "S 3p": 5, "Te 5p": 3, "the rest": 6}}, "ground_state": {"method": "r²SCAN+rVV10", "program": "our DFT code", "energy_above_hull_meV_per_atom": 98, "magnetic_order": "none"}, "notes_on_the_results": {"notes": ["Part of Y 4d lies far down, among the s bands, which pull its lower mark down to −9.9 eV, and can pull its centre too, which comes out at −3.41 eV, so neither is given as a value."]}, "run_times": {"this_property": ["Our DFT code, r²SCAN+rVV10 single point with density of states, 2 runs (12 atoms, 147 k-points, 1,176-point k-mesh for the density of states): 41 to 52 s each on 16 vCPUs (AMD EPYC).", "Of these, the runs added for the analysis of the shells (methods run: r²SCAN+rVV10) used 14 vCPU-minutes.", "Of these, the runs added for the analysis of the band edges (methods run: r²SCAN+rVV10) used 11 vCPU-minutes.", "A calculation may also rest on runs that weren't added for it."]}}